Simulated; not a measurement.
{"formula": "Sc2In4O9", "space_group": "P-3c1", "property": "point defect", "of": {"defect": "interstitial Sc"}, "method": {"name": "r²SCAN supercell at one k-point, searched from several starting structures in PBEsol, relaxed in VASP, given its energies by single points in our DFT code, corrected for its size, and set against HSE06's band edges", "program": "VASP 6.6.1 for the supercells' structures, with our DFT code for their energies, our DFT code for the band edges and the permittivity, and pydefect 0.10.1 for the correction", "known_error": "This sort of defect wasn't checked systematically, but donors' levels deeper than 0.1 eV were 0.4 eV from measured ones on average, and anion vacancies' 0.6 eV; formation energies were 0.5 eV off for Schottky and Frenkel pairs, nearly all in halides, and a like calculation of neutral oxygen vacancies was 0.8 eV off. All those tests but the oxygen vacancies' had VASP's energies for the supercells, and not our DFT code's. The cells weren't relaxed again in our DFT code, which would usually change the energies only slightly. A capture's relaxation and emission peak are more sensitive to that."}, "notes": ["Charges from +3 to +1 were calculated, in a supercell of 120 atoms whose images lie 10.9 Å apart. There, at one mean-value k-point, away from Γ, VASP relaxed six defect structures with PBEsol, and then, with r²SCAN, the best at each charge that the defect held. A relaxation stops, often at its first step in the second functional, once it is predicted to gain under 4 meV more in the first or 8 meV in the second, and that gain is counted. One that runs out of steps may have up to 50 meV left. The size correction (after Kumagai and Oba) uses a static permittivity of 13.3 to 15.8 by axis.", "Where Sc has a partly filled d or f shell, its levels are less sure, since r²SCAN misplaces such a shell.", "Only its likeliest places were calculated, so a lower one may have been missed. Only the nearest neighbours are listed, so longer bonds may be left out. HSE06 often makes so wide a gap too narrow, by a few tenths of an eV or, in the widest, by over 2 eV, so levels may lie further from one edge or both than is given, and one just inside the true gap may be missed. The edges' error also passes into the formation energies of charged states, and of those with a shallow or localised carrier.", "The remaining notes are on the crystal's structure and ground state.", "The gap in r²SCAN is typically 20 to 30% too narrow, by our tests."], "caution": "Some of these results are doubtful; see the notes after them.", "values": {"host_band_gap_eV": 4.01, "stable_charges": [3, 2, 1], "further_charges_may_be_stable": true, "transition_levels": [{"charges": "+3/+2", "above_valence_band_eV": 3.28, "below_conduction_band_eV": 0.73, "kind": "electron localised at the defect"}, {"charges": "+2/+1", "above_valence_band_eV": null, "below_conduction_band_eV": null}], "formation_energy_with_fermi_level_at_valence_band_top_eV": {"+3": -5.68, "+2": -2.4, "+1": null}, "formation_energy_with_fermi_level_in_mid_gap_eV": 0.33, "growth_for_these_energies": {"favours_the_defect": "most", "chemical_potentials_from_elements_at_0_K_eV": {"Sc": -5.04}, "in_equilibrium_with": ["the phases into which the crystal would decompose, in its place", "solid In₂O₃ from the Materials Project", "solid Sc₂O₃ from the Materials Project", "solid InO from Alexandria"]}, "opposite_growth": {"chemical_potentials_from_elements_at_0_K_eV": {"Sc": -7.99}, "in_equilibrium_with": ["the phases into which the crystal would decompose, in its place", "O₂ gas at 1000 K and 1 bar", "solid Sc₂O₃ from the Materials Project"], "adds_to_formation_energy_eV": 2.95}, "unpaired_electrons": {"+3": 0, "+2": 1}, "capture_of_a_carrier": {"charge_before": 2, "captures": "hole", "zero_phonon_line_eV": 3.28, "relaxation_energy_eV": 0.81, "mean_phonon_energy_meV": 66, "huang_rhys_factor": 12.3, "classical_barrier_to_nonradiative_capture_eV": 1.89, "emission_peak_if_radiative_eV": 2.47, "emission_width_at_300_K_eV": 0.59}}, "structure": {"cell": {"a": 5.441, "c": 14.524}, "sites": [["Sc", "4c", 0, 0, 0.1448], ["In", "4d", "1/3", "2/3", 0.0233], ["In", "4d", "1/3", "2/3", 0.3096], ["O", "6f", 0.2903, 0, 0.25], ["O", "12g", 0.0359, 0.3604, 0.9161]], "relaxed_in": "r²SCAN", "starting_structure": "a calculated one from the Alexandria database"}, "ground_state": {"method": "r²SCAN", "program": "our DFT code", "energy_above_hull_meV_per_atom": 41, "magnetic_order": "none"}, "notes_on_the_results": {"notes": ["Aligned by the mean electrostatic potential, HSE06's valence-band top lies 0.71 eV below r²SCAN's, and its conduction-band bottom 0.23 eV above r²SCAN's, whose gap is 3.07 eV with the supercell's settings. Unless it is said below, a deep level stays put while those edges move, so its depth changes by that edge's shift.", "The formation energies and levels are from single points in our DFT code with r²SCAN, at the same k-point, on the structures that VASP relaxed: the perfect cell's and the defect's at a charge of +3, and also as the trapped electron distorts it. The elements' energies are our DFT code's too, as the chemical potentials are. The structures, the spins, the orbitals that decide which states count, the band masses and the relaxation that follows a capture are VASP's. So are r²SCAN's own gap and band edges above, and the energy by which the perfect crystal traps a carrier, which therefore compares only roughly with the energies here.", "At the level (+3/+2) the electron is localised on a single Sc (one with 6 O neighbours). Its energy is taken from the orbital that it fills, in the distorted cell with that orbital empty, since r²SCAN would spread it out, and moves with the conduction-band bottom from r²SCAN to HSE06. The level (+2/+1) isn't given: a further electron may well be held like the one before it, but this method can't show how deeply. It isn't known whether the defect can turn negative.", "At a charge of +3, it has 6 O at 2.09 Å. At a charge of +2 the defect has the localised electron. 55% of its orbital is on one Sc, with 34% in all on two more Sc nearby. The first Sc's 6 bonds to O, of 2.09 Å, lengthen by 0.06 Å.", "These energies put the crystal 41 meV per atom above its competing phases of other formulas, so it is taken as level with them, which narrows the chemical potentials' range or fixes them. From its element at 0 K, whatever else that would form, it costs 5.05 eV less.", "At a charge of +2 the defect can capture a hole from the valence-band top, which frees 3.28 eV. The atoms then move, by 1.6 amu^½ Å in mass-weighted distance, and give 0.81 eV to phonons, so the emission peaks at 2.47 eV. Of that relaxation, 0.26 eV is the correction for the cell's size, mostly for the ions' polarisation beyond it. The motion and its forces are only those within the cell. By the forces that set off that motion, the phonons' mean energy is 66 meV, and so the Huang–Rhys factor is 12. That makes the band 0.54 eV wide at half its height in the cold, and 0.59 eV at 300 K. The two states' parabolas cross 1.9 eV up, which is the classical barrier to capture without light. Any error in HSE06's gap passes into these energies. Stiff modes rule the phonons' mean energy, so the Huang–Rhys factor is a lower bound. The hole is taken from its band's edge, though by this method it first traps itself in this crystal, by 0.29 eV, which would lower the zero-phonon line by as much. In our tests in GaN, this method's emission peaks were 0.15 to 0.9 eV too low.", "Whether a charge more negative than +1 is stable isn't known, since that turns on an energy that this method can't give.", "These numbers aren't settled, and are only for information. With the Fermi level at the valence-band top, the formation energy came out at 1.52 eV or less at a charge of +1 and 5.50 eV or less at 0. A bound isn't a run's energy, but that of the next charge with a weakly bound carrier added.", "O₂ is taken as no richer than at 1000 K and 1 bar, and all else is at 0 K. With the Fermi level less than 1.89 eV above the valence-band top its energy is below zero, so it would form until it had pushed the Fermi level back."]}, "run_times": {"this_property": ["Our DFT code, r²SCAN single point, 4 runs: from 14 s (30 atoms, 36 k-points) to 81 s (120 atoms, 1 k-point) on 4 vCPUs (Intel Xeon), summing to 4.0 min.", "Our DFT code, HSE06 single point with band energies (30 atoms, 36 k-points, bands at 2 k-points): 3.5 min on 16 vCPUs (Intel Xeon).", "Our DFT code, r²SCAN single point with band energies, 2 runs (30 atoms, 54 k-points): 11 s (bands at 4 k-points) and 31 s (bands at 14 k-points) on 4 vCPUs (Intel Xeon).", "Our DFT code, r²SCAN DFPT Γ-point phonons, permittivity and Born charges with their ground state (30 atoms, 36 k-points, further k-points of its own for the field's response): 2.0 min on 16 vCPUs (Intel Xeon).", "pydefect, finite-size charge corrections, 12 runs: 2 to 5 s each on 4 vCPUs (AMD EPYC), summing to 34 s.", "Its runs, timed or not, include those on the perfect crystal, and any on an element, but not those behind its hull of competing phases."]}}